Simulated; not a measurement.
{"formula": "YRu4Si2", "space_group": "P4_2/mnm", "property": "optical response and colour of a metal", "method": {"name": "r²SCAN", "program": "dft", "known_error": "In our tests on 21 metals, its reflectance near 633 nm missed the measured one by 4 percentage points in the median, but by 19 to 28 in copper, TiN and AuAl₂, and in an earlier test by 38 in VN."}, "notes": ["The spectrum is that of independent particles, without local fields or spin–orbit coupling. The free electrons' damping isn't calculated, but taken as 0.1 eV. The transitions between bands are smeared by 0.1 eV, and their lifetimes, which would smooth peaks and dips, are left out.", "A reflectance is a flat surface's at normal incidence, and the colour is that of its mirror reflection in daylight. They and ε are means over polarisations. The film is free-standing and has that mean ε, and the sunlight is AM1.5G. The sphere is far smaller than the wavelength, and a value for a range is a mean over photon energy.", "The lowest plasmon is taken as the first energy at which ε₁ rises through zero with an ε₂ under 2, or under 5 if that zero is sharp. The strongest peak of energy loss can lie far higher. Over 8 eV ε₁ often grazes zero, so the plasmon can be many eV wide, and another zero could have counted. Its energy hasn't been tested against measurement."], "values": {"unscreened_plasma_energy_of_free_electrons_eV": 2.89, "polarisation_of_plasmon_and_onset": "none, as they are those of the mean ε", "lowest_plasmon_eV": 19.71, "interband_onset_eV": null, "reflectance_percent": {"450 nm": 58, "550 nm": 60, "633 nm": 61, "650 nm": 60}, "permittivity_at_633_nm": {"ε1": 3.1, "ε2": 34}, "interband_ε2": {"0.5 eV": 77, "0.75 eV": 47, "1 eV": 37, "1.25 eV": 33, "1.5 eV": 33, "2 eV": 34, "3 eV": 19, "5 eV": 7.2}, "colour_CIELAB": {"L*": 82, "a*": 0, "b*": 2, "C*": 2}, "sunlight_absorbed_by_an_opaque_piece_percent": 40, "daylight_through_a_10_nm_film_percent": 14, "width_of_hyperbolic_range_eV": 0.0, "absorption_of_a_small_sphere_in_water_um2_per_um3": {"400 to 700 nm": 11, "700 to 1350 nm": 3.7}, "mean_interband_ε2_from_800_to_2500_nm": 41}, "structure": {"cell": {"a": 7.469, "c": 3.844}, "sites": [["Y", "2a", 0, 0, 0], ["Ru", "8i", 0.1591, 0.5786, 0], ["Si", "4f", 0.2816, 0.2816, 0]], "relaxed_in": "r²SCAN", "starting_structure": "a calculated one from the Alexandria database"}, "ground_state": {"method": "r²SCAN", "program": "dft", "energy_above_hull_meV_per_atom": 53, "magnetic_order": "none"}, "notes_on_the_results": {"notes": ["The mean ε₁ first rises through zero at 0.84 eV, but with an ε₂ of 41 that is too damped to count as a plasmon. The lowest zero that is sharp, or has little loss, is the plasmon at 19.71 eV.", "The mean ε₂ of the transitions between bands is already over 1 at 0.3 eV, the lowest energy that is looked at, so no onset is given. A clear window, in which it stays under 1 just above the plasmon, is looked for only where the plasmon lies under 5 eV.", "At 633 nm, depending on the polarisation, it reflects 59% across c and 64% along c, a contrast of 5 points.", "The absorption of a small sphere of it in water has no strong, clear peak between 0.5 and 5 eV, but rises to 74 μm² per μm³ by 5 eV. The sphere's plasmon needs ε₁ near −3.5 and a small ε₂.", "From 6.97 eV to 7.51 eV, ε₁ is negative for one polarisation and positive for another, and that is the widest of several such stretches. But to count as hyperbolic it has to be larger in size than ε₂ in both, and no such range is 0.05 eV wide. Within that stretch it comes nearest at 7.42 eV, where ε is −0.43 + 5.6i across c and 0.50 + 6.4i along c."]}, "run_times": {"this_property": ["r²SCAN single point with independent-particle optics (14 atoms, 256 k-points, 201 bands, k·p interpolation between the k-points): 1.9 min on 4 vCPUs (AMD EPYC)."]}}